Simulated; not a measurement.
{"formula": "Tm2Co2Al", "space_group": "Immm", "property": "electron–phonon coupling and superconductivity", "method": {"name": "An attempt at harmonic phonons and their coupling to the electrons by linear response in r²SCAN, without spin–orbit coupling, and then at the isotropic Eliashberg equations, with an assumed μ* of 0.13, the conventional value (arXiv:cond-mat/9604124), which we take at the phonons' root mean square energy", "program": "our DFT code", "known_error": "In our tests on 39 superconductors it gave 0.3 to 5.5 times the measured transition temperature, and typically 1.3 times, on 20 its λ was typically 1.5 times the value inferred from experiment, and a few metals that hardly superconduct, or don't, got transitions of up to 12 K, but no crystal in those tests has 4f moments."}, "notes": ["Spin fluctuations are left out, and if they are strong here they would lower the transition, or remove it. The 4f moments of Tm, which would break the pairs and could remove any transition, are left out.", "The remaining notes are on the crystal's structure and ground state.", "Tm is calculated as trivalent, with its 4f electrons held in the core, so their moment and levels are left out. Its PAW file is pslibrary's, regenerated with an added f projector that was set by agreement with VASP.", "r²SCAN puts the magnetic metals Cr, Fe and Co too low in energy beside many of their compounds, so one that has been made can seem unstable, most of all where that element is among its competing phases.", "r²SCAN can give a metal moments that are too large, or that the real one lacks, and can choose the wrong order."], "caution": "Some of these results are doubtful; see the notes after them.", "structure": {"cell": {"a": 4.074, "b": 5.288, "c": 8.264}, "sites": [["Tm", "4i", 0, 0, 0.2944], ["Co", "4g", 0, 0.2854, 0], ["Al", "2b", 0, 0.5, 0.5]], "relaxed_in": "r²SCAN", "starting_structure": "a calculated one from the Open Quantum Materials Database"}, "values": {"electron_phonon_coupling_lambda": null, "superconducting_temperature_without_4f_moments_K": null}, "ground_state": {"method": "r²SCAN", "program": "our DFT code", "energy_above_hull_meV_per_atom": 5, "magnetic_order_without_4f_moments": "antiferromagnetic"}, "notes_on_the_results": {"notes": ["No value is given. The ground state has moments, which a run in PBEsol didn't keep, and this calculation is of the crystal without them.", "The run's numbers follow all the same. They may be far off.", "Our DFT code relaxed the crystal again in r²SCAN, where its volume is 2.2% smaller and its cell's proportions change by 4%. Linear response gave its harmonic phonons and their coupling to the electrons, on a mesh that stands for a supercell 11 Å wide. The electrons' smearing of 0.4 eV, with which the phonons were calculated, can hide a weak charge-density wave. For the sums over the Fermi surface, the phonons and their coupling were interpolated onto a much denser mesh.", "Coupling: λ = 0.61, with 0.80 states per eV per atom at r²SCAN's Fermi level. The density of states is averaged over much less than 0.1 eV, and a mean over that range differs from it. The phonons that couple have a logarithmic mean of 14.3 meV and a root mean square of 17.4 meV, so λ⟨ω²⟩ = 183 meV². That product goes inversely as the mass of the atoms that move, so it weighs light atoms most, and compares the strength of scattering only between crystals of like masses. The highest phonon is 38.7 meV.", "Phonons under 15.9 meV give half of λ. By wavevector, the 35% of the zone that couples most strongly gives half. The three lowest of the 15 branches give 25%. By the atoms that move, Tm gives 0.26, Co gives 0.30 and Al gives 0.05.", "Transition: the isotropic Eliashberg equations give 2.5 K with an assumed repulsion of μ* = 0.13 at the phonons' root mean square energy, 3.7 K with 0.10 and 1.6 K with 0.16. McMillan's formula gives 2.8 K, and Allen and Dynes's 2.9 K.", "The anisotropic equations, which let the gap vary over the Fermi surface as it can in a clean crystal, and follow the density of states away from the Fermi level, give 3.1 K. At a quarter of that temperature, the middle 90% of the states at the Fermi level have gaps of 0.26 to 0.58 meV, a spread of 75% of their mean.", "The coupling makes the electrons 1 + λ = 1.61 times as heavy, and with that their heat capacity over the temperature is γ = 15.24 mJ/(mol K²) per formula unit. The bands alone give a plasma energy of E = 3.4 eV and a Fermi speed of v = 0.31 × 10⁶ m/s, in the mean over directions. Without defects, the London penetration depth is then ħc√(1 + λ)/E = 74 nm. Mitrović's fit gives a superconducting gap of Δ = 0.381 meV for the isotropic transition, and so a coherence length of ħv/(πΔ(1 + λ)) = 105 nm.", "With an eighth of the points on the mesh for the Fermi surface, λ comes out 1% higher, and the transition 0.1 K higher. The full mesh's density of states is within 3% of the converged one. The phonons' own mesh wasn't refined. At q = (0, 0.5, 0.5) and q = (0.5, 0, 0.5) in the reciprocal axes of the cell that is given, where a distortion would double the primitive cell, the phonons are merely interpolated, so an instability there could be missed."]}, "run_times": {"this_property": ["Our DFT code, r²SCAN single point, 2 runs (5 atoms): 7 s (120 k-points) and 18 s (1,080 k-points) on 4 vCPUs (AMD EPYC).", "Our DFT code, r²SCAN relaxation (5 atoms, 480 k-points, 7 steps): 20 s on 4 vCPUs (AMD EPYC).", "Our DFT code, r²SCAN DFPT electron–phonon coupling with its ground state, Boltzmann resistivity and Eliashberg equations (5 atoms, 432 k-points, 16-point q-mesh, 8,192-point fine k- and q-mesh): 19 min on 60 vCPUs (Intel Xeon).", "Together these used 19 vCPU-hours."]}}